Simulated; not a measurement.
{"formula": "MnPd9Bi2", "space_group": "P4/mmm", "property": "relaxed structure and formation energy", "method": {"name": "r²SCAN", "program": "dft", "known_error": "On magnetic metals in our tests, it missed measured formation enthalpies by 0.08 eV per atom and volumes by 2% on average. Its competing phases and elements may have used any of our builds. Put on one zero, their energies agreed within 0.13 meV per atom in nine of ten, but about one magnetic run in fifty ended in another state."}, "notes": ["A learned potential took the relaxation's first steps, and DFT finished it. No distortion of lower symmetry was looked for, except any that an order of spins or orbitals brings, so the crystal may be unstable against one.", "The hull is built from a list of measured and predicted phases of these elements, in the same method. Most of those were relaxed by a learned potential and then loosely by DFT, which in a few left the potential's cell as it was.", "In our tests the cohesive energies of 22 transition metals missed by 0.4 eV per atom on average, and a compound carries its elements' errors in proportion.", "Without spin–orbit coupling, which lowers free atoms of Tl, Pb, Bi and Po, the cohesive energy is too high.", "The states at the Fermi level are averaged over about 0.1 eV.", "A label such as Pd1 counts that element's sites, in the structure's order.", "The formation energy is relative to antiferromagnetic δ-Mn (lower in r²SCAN than its usual form), fcc Pd (ferromagnetic in r²SCAN, unlike the real metal; the moments lower that metal by about 10 meV per Pd atom) and rhombohedral Bi.", "Our list of phases has no other structure of this formula, so none was compared.", "r²SCAN can give a metal moments that are too large, or that the real one lacks, and can choose the wrong order."], "caution": "Some of these results are doubtful; see the notes after them.", "values": {"formation_energy_eV_per_atom": -0.29, "energy_above_hull_meV_per_atom": 0, "cohesive_energy_eV_per_atom": 4.01, "band_gap_eV": 0.0, "states_at_fermi_level_per_eV_per_atom": 0.23, "unenhanced_sommerfeld_coefficient_mJ_per_K2_per_mol_of_atoms": 0.54, "density_g_per_cm3": 12.05, "volume_Å3_per_atom": 16.43, "magnetic_order": "antiferromagnetic", "kind_of_order_is_decided_in_this_method": false, "net_moment_μB_per_formula_unit": 0.0, "formation_energy_with_spin_orbit_eV_per_atom": -0.25, "band_gap_with_spin_orbit_eV": 0.0, "states_at_fermi_level_with_spin_orbit_per_eV_per_atom": 0.25, "dimensions_of_bonding": 3, "is_polar": false, "nearest_neighbours_Å": {"Mn–Pd": 2.77, "Pd–Pd": 2.77, "Pd–Bi": 2.84}, "neighbours": {"Mn": "12 Pd (8 at 2.77 and 4 at 2.85 Å) [cuboctahedron]", "Pd1": "8 Pd at 2.77 Å and 4 Mn at 2.85 Å [cuboctahedron]", "Pd2": "8 Pd at 2.85 Å and 4 Bi at 2.96 Å [cuboctahedron]", "Pd3": "8 Pd (4 at 2.85 and 4 at 2.94 Å) and 4 Bi at 2.86 Å [cuboctahedron]", "Pd4": "2 Mn at 2.77 Å, 8 Pd (2 at 2.77, 4 at 2.85 and 2 at 2.94 Å) and 2 Bi at 2.84 Å [cuboctahedron]", "Bi": "12 Pd (4 at 2.84, 4 at 2.86 and 4 at 2.96 Å) [cuboctahedron]"}, "shortest_distances_of_other_pairs_Å": {"Mn–Bi": 3.89}, "lowest_mixture_of_other_formulas": [{"formula": "MnPd12Bi3", "space_group": "P4/mmm", "share_of_atoms": 0.667, "formation_energy_eV_per_atom": -0.273, "structure_is_from": "Alexandria"}, {"formula": "MnPd6Bi", "space_group": "P4/mmm", "share_of_atoms": 0.333, "formation_energy_eV_per_atom": -0.306, "structure_is_from": "Alexandria"}], "energy_above_that_mixture_meV_per_atom": -6}, "structure": {"cell": {"a": 4.036, "c": 12.106}, "sites": [["Mn", "1a", 0, 0, 0], ["Pd", "1c", 0.5, 0.5, 0], ["Pd", "2e", 0, 0.5, 0.5], ["Pd", "2h", 0.5, 0.5, 0.3334], ["Pd", "4i", 0, 0.5, 0.1562], ["Bi", "2g", 0, 0, 0.3216]], "relaxed_in": "r²SCAN", "before_relaxation": {"source": "a calculated one from the Alexandria database", "space_group": "P4/mmm", "cell": {"a": 4.073, "c": 12.176}, "sites": [["Mn", "1a", 0, 0, 0], ["Pd", "1c", 0.5, 0.5, 0], ["Pd", "2e", 0, 0.5, 0.5], ["Pd", "2h", 0.5, 0.5, 0.3328], ["Pd", "4i", 0, 0.5, 0.1553], ["Bi", "2g", 0, 0, 0.3215]]}}, "notes_on_the_results": {"notes": ["The values with spin–orbit coupling rest on a further run, with no atom moved and the spins started along c. All the others leave it out. In our tests on four compounds of Pb, formation energies lay 0.12 eV per atom below measured enthalpies on average without the coupling, and 0.03 below with it. The coupling's change in the states at the Fermi level is only rough, above all near a band's edge, since its tetrahedra aren't corrected for the bands' curvature.", "The relaxed crystal is itself among the listed phases, one from Alexandria.", "The magnetic order is undecided, since the lowest states are too close to rank with confidence."]}, "run_times": {"relaxation_and_ground_state": ["The learned potential PET-OMat, first guess at the structure, which DFT may not use (12 atoms): 8 s on 4 vCPUs (AMD EPYC).", "r²SCAN single point, 3 runs (12 atoms, spin-polarised): from 16 s (50 k-points) to 28 s (294 k-points, light settings) on 4 vCPUs (AMD EPYC), summing to 71 s.", "r²SCAN single point, 10 runs (spin-polarised): from 14 s (12 atoms, 512 k-points, light settings) to 2.7 min (48 atoms, 128 k-points, light settings) on 16 vCPUs (AMD EPYC), summing to 5.9 min.", "r²SCAN relaxation (12 atoms, 243 k-points, spin-polarised, 5 steps): 16 s on 16 vCPUs (AMD EPYC).", "r²SCAN single point with band energies (24 atoms, 242 k-points, bands at 70 k-points, spin-polarised): 65 s on 16 vCPUs (AMD EPYC).", "r²SCAN single point with density of states (24 atoms, 50 k-points, 400-point k-mesh for the density of states, spin-polarised): 32 s on 16 vCPUs (AMD EPYC).", "r²SCAN+SOC single point with density of states (24 atoms, 50 k-points, 400-point k-mesh for the density of states): 2.0 min on 16 vCPUs (AMD EPYC).", "Together these used 2.7 vCPU-hours."]}}